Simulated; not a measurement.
{"formula": "Ca5P3F", "space_group": "P6_3/mcm", "property": "electric field gradients and quadrupole couplings", "method": {"name": "r²SCAN", "program": "dft", "known_error": "In our tests on 74 crystals, 83 quadrupole couplings of various elements lay typically 10% from the measured ones, and within 25% four times in five, though small ones can be far off."}, "notes": ["The gradients are for atoms at rest. Vzz is the tensor's principal value of largest size. A coupling is the size of eQVzz/h, for the isotope's tabulated quadrupole moment Q (Stone, IAEA, INDC(NDS)-0833, 2021). A site's number counts its element's sites in the structure's order."], "caution": "Some of these results are doubtful; see the notes after them.", "values": {"sites": {"Ca1": {"Vzz_1e21_V_per_m2": 0.74, "asymmetry": 0.0, "Vzz_axis": "along c (towards a neighbouring Ca)", "isotope": "43Ca", "quadrupole_coupling_size_MHz": 0.733, "highest_NQR_line_MHz": 0.157}, "Ca2": {"Vzz_1e21_V_per_m2": -4.08, "asymmetry": 0.34, "Vzz_axis": "at right angles to c (towards a neighbouring P)", "isotope": "43Ca", "quadrupole_coupling_size_MHz": 4.02, "highest_NQR_line_MHz": 0.852}, "P": {"Vzz_1e21_V_per_m2": -1.72, "asymmetry": 0.84}, "F": {"Vzz_1e21_V_per_m2": 2.39, "asymmetry": 0.0}}}, "structure": {"cell": {"a": 8.237, "c": 6.509}, "sites": [["Ca", "4d", "1/3", "2/3", 0], ["Ca", "6g", 0.2468, 0, 0.25], ["P", "6g", 0.6086, 0, 0.25], ["F", "2b", 0, 0, 0]], "relaxed_in": "r²SCAN", "starting_structure": "a calculated one from the Open Quantum Materials Database"}, "ground_state": {"method": "r²SCAN", "program": "dft", "energy_above_hull_meV_per_atom": 0, "magnetic_order": "none"}, "notes_on_the_results": {"notes": ["Where the asymmetry is near 1, Vzz's sign and axis say little.", "The remaining notes are on the crystal's structure and ground state.", "At its size, the gap in r²SCAN is typically 20 to 40% too narrow, by our tests, and can be under half the real one."]}, "run_times": {"this_property": ["r²SCAN single point with electric field gradients (18 atoms, 150 k-points): 13 s on 4 vCPUs (AMD EPYC)."]}}